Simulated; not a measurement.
{"property": "migration barrier, by several methods", "host": "Y3Al5O12", "host_structure": "garnet", "defect": "interstitial Co", "charge": 3, "unpaired_electrons": 4, "definition": "The highest point of the lowest path that was found on which the guest can travel without end in at least one direction, counted from the defect's lowest form (a form is a relaxed local minimum), at a fixed charge and spin. As for diffusion in equilibrium, the path needn't pass through that form, though a guest that starts there has to get out of it first. The guest may take a host atom's site while that atom stays beside it (within 3.3 Å for the lowest form, unless the path has a lower one, and about 4.7 Å on the way, or 0.3 Å more in the larger cell). It leaves out the energy to form the defect, and any trapping at others. That path is r²SCAN's, for travel in all three dimensions. A rough first look in r²SCAN tried the charges +3, +2, +1 and 0. This one was taken as the lowest of those over part of the gap. It needn't be the stable one at a given Fermi level.", "in_every_method": "The structures are r²SCAN's, in fixed supercells on the host's r²SCAN lattice, and the other methods' values are at those. A method shares the doubts of those that it builds on. There is no zero-point, thermal or spin–orbit term, and the two functionals have no added dispersion term. The number of unpaired electrons is held. A charged cell has a uniform background, and no correction, which would nearly cancel in a barrier.", "check_against_measurements": "The only measured barriers of interstitials in oxides were of H, Li and He in TiO₂, SnO₂ and In₂O₃. The methods agreed far better with each other than with those. The search can miss a lower form or path, which no later method would mend, and a measured barrier can include trapping or be along a harder direction.", "methods": [{"method": "r²SCAN", "program": "dft", "how": "Plane-wave PAW DFT, on the host's r²SCAN lattice, with the supercell fixed and all atoms free. Forms were relaxed from many starts and joined by climbing-image elastic bands, in r²SCAN at 420 eV, in 80 sites with one mean-value k-point. The search then went on from its low forms and hops in 320 sites with the Γ point. In all it took 449 relaxations and 371 bands in r²SCAN. r²SCAN's barrier is from single points on the deciding structures, at 520 eV with one mean-value k-point. Those runs were made earlier, and aren't among the times below.", "known_error": "It missed 5 measured barriers in oxides by 0.42 eV on average (at worst 1.16 too low).", "barrier_eV": 0.99}, {"method": "HSE06", "program": "dft", "how": "r²SCAN's value, plus the change from r²SCAN to HSE06 in self-consistent single points, in 80 sites at 520 eV with one mean-value k-point.", "known_error": "It missed 5 measured barriers in oxides by 0.44 eV on average (at worst 1.17 too low).", "barrier_eV": 0.98}, {"method": "RPA+ on r²SCAN's orbitals", "program": "dft", "how": "r²SCAN's value, plus the change from r²SCAN to exact exchange with random-phase correlation and a local short-range correction, evaluated once on r²SCAN's orbitals. That is for the whole cell of 80 sites at 500 eV, without the cores' correlation, at the one k-point (½, ½, 0).", "known_error": "It missed 5 measured barriers in oxides by 0.47 eV on average (at worst 1.16 too low). Another k-point moved its change by up to 0.24 eV in a test with a small gap, and by 0.03 or less in four others.", "barrier_eV": 1.06, "each_run_with_its_scf": ["13.1 minutes on 32 vCPUs, with 20 GiB", "15.0 minutes on 32 vCPUs, with 20 GiB"]}, {"method": "RPA+ on HSE06's orbitals", "program": "dft", "how": "HSE06's value, plus the change from HSE06 to exact exchange with random-phase correlation and a local short-range correction, evaluated once on HSE06's orbitals. That is for the whole cell of 80 sites at 500 eV, without the cores' correlation, at the one k-point (½, ½, 0).", "known_error": "It missed 5 measured barriers in oxides by 0.47 eV on average (at worst 1.16 too low). Other k-points moved its change by up to 0.05 eV in five hops in Si and Ge.", "barrier_eV": 1.06, "each_run_with_its_scf": ["17.4 minutes on 32 vCPUs, with 31 GiB", "19.2 minutes on 32 vCPUs, with 31 GiB"]}, {"method": "CCSD(T) embedded in RPA+", "program": "dft", "how": "The value in RPA+ on HSE06's orbitals, plus the change when coupled cluster with singles, doubles and perturbative triples replaces it for a region around the defect, in the same cell and at the same k-point. It keeps about 8 to 11 virtual natural orbitals for each occupied one, with an MP2 correction for more. The rest of the crystal stays in RPA+.", "known_error": "It missed 5 measured barriers in oxides by 0.46 eV on average (at worst 1.13 too low). A larger region or more virtual orbitals moved it by up to 0.03 eV in five simple closed-shell hops.", "why_null": "It wasn't run, since a region of whole shells, with all the nearest neighbours of the atoms that change, would have over about 33 occupied orbitals, the limit that was set for these machines' memory.", "barrier_eV": null}], "structures": {"about": "r²SCAN's places in the smaller cell, in Å, of the atoms near the change, at the minimum and then at the saddle, where like atoms are paired by nearness. The saddle needn't lie beside the minimum, so the arrows needn't show a single hop, and an atom's periodic image may be nearer to the guest than the place that is shown.", "unit_cell_ang": [[12.009, 0.0, 0.0], [0.0, 12.009, 0.0], [0.0, 0.0, 12.009]], "supercell_ang": [[-6.005, 6.005, 6.005], [6.005, -6.005, 6.005], [6.005, 6.005, -6.005]], "atoms": ["Co 0.00 0.00 0.00 → 0.03 0.07 -0.05", "Al -0.01 2.16 -1.32 → -0.33 2.54 -0.54", "O -1.68 2.45 -1.31 → -1.81 2.44 -1.35", "O -1.72 -0.13 0.09 → -1.70 -0.12 0.11", "O 0.66 1.83 0.36 → 0.73 1.80 0.64", "O 0.68 0.55 -1.78 → 0.63 0.80 -1.65", "O 0.49 2.89 -2.94 → 0.52 2.95 -3.24", "O -0.12 4.68 -0.98 → -0.06 4.33 -0.95", "O 0.53 -0.56 1.84 → 0.52 -0.58 1.81", "O -1.32 3.80 1.14 → -1.30 3.58 0.99", "O -0.12 -2.26 -0.23 → -0.12 -2.37 -0.24", "Al 1.21 -1.96 0.89 → 1.20 -1.96 0.88", "Al -2.01 4.20 -0.62 → -2.17 4.24 -0.67", "O 2.30 -1.20 -0.26 → 2.28 -1.20 -0.30", "Al 1.20 4.32 -2.09 → 1.22 4.13 -2.16", "O 2.33 3.57 -0.98 → 2.38 3.54 -0.98", "Al 1.14 1.09 -3.69 → 1.08 1.19 -3.65", "Al -2.03 -1.93 -0.63 → -2.03 -1.91 -0.62", "Y 1.13 4.24 0.92 → 1.34 4.36 0.97", "Y 2.73 1.17 -0.62 → 2.70 1.21 -0.65", "Al 1.13 1.20 2.48 → 1.13 1.23 2.45", "O -1.33 -1.48 -2.37 → -1.29 -1.46 -2.34", "Y 1.14 -1.92 -2.17 → 1.14 -1.94 -2.17", "Y -2.03 2.67 -3.67 → -1.96 2.66 -3.65", "Y -2.02 -0.33 2.47 → -2.03 -0.35 2.46", "O -0.69 0.84 -4.17 → -0.70 0.82 -4.19"]}, "run_times": ["r²SCAN single point, in the DFT code, 2 runs (81 atoms): 14 s each on 16 vCPUs (AMD EPYC).", "HSE06 single point, in the DFT code, 2 runs (81 atoms): 85 to 99 s each on 16 vCPUs (AMD EPYC).", "RPA+ single point on r²SCAN's orbitals, in the DFT code, 2 runs (81 atoms): 787 to 900 s each on 32 vCPUs (AMD EPYC).", "RPA+ single point on HSE06's orbitals, in the DFT code, 2 runs (81 atoms): 1,045 to 1,152 s each on 32 vCPUs (AMD EPYC)."]}